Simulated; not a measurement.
{"formula": "CsPbMnCl6", "space_group": "P1", "property": "electric field gradients and quadrupole couplings", "method": {"name": "r²SCAN+U+rVV10 (U = 1.7 eV on Mn)", "program": "dft", "known_error": "In our tests on 74 crystals, none a known magnet or with a U, 83 quadrupole couplings lay typically 10% from the measured ones, but small ones can be far off, and in four salts with nearly degenerate d orbitals Fe's Mössbauer splittings were mostly 1.6 to 3 times too large."}, "notes": ["The gradients are for atoms at rest. Vzz is the tensor's principal value of largest size. A coupling is the size of eQVzz/h, for the isotope's tabulated quadrupole moment Q (Stone, IAEA, INDC(NDS)-0833, 2021). A site's number counts its element's sites in the structure's order.", "Spin–orbit coupling is left out, which can move the gradients at and beside Pb. In our tests it moved some heavy elements' by next to nothing, and Bi's in Bi₂Se₃ by over half.", "We haven't compared a gradient at Pb with measurement, so the known error doesn't cover it.", "The gradients are those of the magnetic state, whose order, uneven filling of the orbitals or slight distortion can give a site a gradient or an asymmetry that the structure's symmetry forbids. Where it makes a site's atoms differ, the largest is given. An NQR line leaves out the hyperfine field of that order, which would split it.", "The remaining notes are on the crystal's structure and ground state.", "In our tests on five chlorides and bromides, the gap in r²SCAN with a U was up to 1.5 eV too narrow.", "r²SCAN+U+rVV10 can choose the wrong magnetic order, or give one to a crystal that really has none.", "With a U, an order of the d orbitals can distort a crystal far more than it really does."], "caution": "Some of these results are doubtful; see the notes after them.", "structure": {"cell": {"a": 5.955, "b": 6.798, "c": 7.047, "alpha": 61.98, "beta": 87.97, "gamma": 88.52}, "sites": [["Cs", "1a", 0, 0, 0], ["Pb", "1a", 0.596, 0.3633, 0.3481], ["Mn", "1a", 0.6949, 0.6662, 0.6512], ["Cl", "1a", 0.448, 0.8457, 0.7661], ["Cl", "1a", 0.4869, 0.3455, 0.7998], ["Cl", "1a", 0.4955, 0.7923, 0.2889], ["Cl", "1a", 0.9101, 0.4983, 0.0195], ["Cl", "1a", 0.9198, 0.9781, 0.5039], ["Cl", "1a", 0.9512, 0.4873, 0.5163]], "relaxed_in": "r²SCAN+U+rVV10 (U = 1.7 eV on Mn)", "starting_structure": "a calculated one from the Alexandria database"}, "values": {"sites": {"Cs": {"Vzz_1e21_V_per_m2": -2.39, "asymmetry": 0.63, "isotope": "133Cs", "quadrupole_coupling_size_MHz": 0.198, "highest_NQR_line_MHz": 0.041}, "Pb": {"Vzz_1e21_V_per_m2": 17.3, "asymmetry": 0.5}, "Mn": {"Vzz_1e21_V_per_m2": -2.27, "asymmetry": 0.22, "isotope": "55Mn", "quadrupole_coupling_size_MHz": 18.1, "highest_NQR_line_MHz": 5.38}, "Cl1": {"Vzz_1e21_V_per_m2": 16.7, "asymmetry": 0.25, "Vzz_axis": "towards a neighbouring Mn", "isotope": "35Cl", "quadrupole_coupling_size_MHz": 33.0, "highest_NQR_line_MHz": 16.7}, "Cl2": {"Vzz_1e21_V_per_m2": 14.3, "asymmetry": 0.47, "Vzz_axis": "towards a neighbouring Mn", "isotope": "35Cl", "quadrupole_coupling_size_MHz": 28.3, "highest_NQR_line_MHz": 14.7}, "Cl3": {"Vzz_1e21_V_per_m2": -7.25, "asymmetry": 0.53, "Vzz_axis": "at 87° to its shortest bond (to Mn)", "isotope": "35Cl", "quadrupole_coupling_size_MHz": 14.3, "highest_NQR_line_MHz": 7.48}, "Cl4": {"Vzz_1e21_V_per_m2": 7.43, "asymmetry": 0.83, "Vzz_axis": "at 56° to its shortest bond (to Mn)", "isotope": "35Cl", "quadrupole_coupling_size_MHz": 14.7, "highest_NQR_line_MHz": 8.14}, "Cl5": {"Vzz_1e21_V_per_m2": 13.2, "asymmetry": 0.38, "Vzz_axis": "towards a neighbouring Mn", "isotope": "35Cl", "quadrupole_coupling_size_MHz": 26.1, "highest_NQR_line_MHz": 13.3}, "Cl6": {"Vzz_1e21_V_per_m2": -11.0, "asymmetry": 0.78, "Vzz_axis": "at 89° to its shortest bond (to Mn)", "isotope": "35Cl", "quadrupole_coupling_size_MHz": 21.7, "highest_NQR_line_MHz": 11.9}}}, "ground_state": {"method": "r²SCAN+U+rVV10", "program": "dft", "energy_above_hull_meV_per_atom": 46, "magnetic_order": "ferromagnetic", "kind_of_order_is_decided_in_this_method": false}, "notes_on_the_results": {"notes": ["By Löwdin's projections, Cl1's p orbital along the axis of Vzz holds 1.63 electrons, and the two across it 1.91 each on average; Cl2's p orbital along the axis of Vzz holds 1.66 electrons, and the two across it 1.89 each on average; Cl5's p orbital along the axis of Vzz holds 1.69 electrons, and the two across it 1.87 each on average. These counts move charge from anions to cations, so they compare only between sites with like neighbours, and to about 0.03 electron. In our tests such counts followed large changes of a gradient, but not always those of about 10%.", "Where the asymmetry is near 1, Vzz's sign and axis say little.", "The remaining notes are on the crystal's structure and ground state.", "The crystal's relaxation began in space group C2 with 9 atoms in the primitive cell, and didn't keep that symmetry.", "The magnetic order is undecided, since an order that lay near or below parallel spins in rougher runs has no final run on this structure.", "The electrons with a U may settle in several states, and this is the lowest that a search found in this cell."]}, "run_times": {"this_property": ["r²SCAN+U+rVV10 single point with electric field gradients (18 atoms, 80 k-points, spin-polarised): 2.5 min on 16 vCPUs (Intel Xeon).", "r²SCAN+U+rVV10 single point (18 atoms, 80 k-points, spin-polarised): 2.5 min on 16 vCPUs (Intel Xeon).", "Together these used 79 vCPU-minutes."]}}